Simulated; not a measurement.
{"formula": "Sc3Co2Ge7", "space_group": "Cmmm", "property": "orbital make-up of the electronic states", "method": {"name": "r²SCAN, with Löwdin's projections of the states", "program": "our DFT code", "known_error": "In our tests on 61 crystals, our DFT code and VASP agreed within 0.05 eV on a centre and 1 point on a share nine times in ten, but another choice of orbitals often changes a share by 10 to 60% of itself, and typically moves a centre by 0.1 eV, or by 0.3 for an early metal's d and 0.7 for a metal's p."}, "notes": ["Our DFT code projects the states on free atoms' orbitals, made orthogonal by Löwdin's method, and our own script averages over energy, so counts and shares are approximate.", "A shell's centre is the mean energy of the middle 80% of its filled states, over all its element's atoms, and its marks are the means around their 10% and 90% points. Its count includes its share of the bonds, so a formally empty shell has one too.", "Energies are from the Fermi level, and states are counted down to −12 eV, or −17 for Sc 3d, Ge 4s and Ge 4p. A shell may have gaps between its marks, so its centre is a mean and needn't be a level. Weight in a distant band can pull a mark far out, and the centre too.", "Densities of states are of both spins, and are converged to about 5%, except beside narrow peaks and in dips. Those at the Fermi level are averaged over about 0.1 eV, so beside a steep edge they take in its tail.", "The rest of the states lies in shells that aren't named, such as most elements' outer s, or in no orbital, as between the atoms. Most metals' empty p shells aren't projected on, so their neighbours' counts and shares take in part of that weight.", "The d shell of Sc is wide enough to take in part of the neighbours' states, so its weight in the filled states and at the Fermi level can be too high.", "The remaining notes are on the crystal's structure and ground state.", "r²SCAN puts the magnetic metals Cr, Fe and Co too low in energy beside many of their compounds, so one that has been made can seem unstable, most of all where that element is among its competing phases."], "structure": {"cell": {"a": 4.106, "b": 24.311, "c": 4.014}, "sites": [["Sc", "2a", 0, 0, 0], ["Sc", "4j", 0, 0.3161, 0.5], ["Co", "4i", 0, 0.1293, 0], ["Ge", "2c", 0.5, 0, 0.5], ["Ge", "4i", 0, 0.221, 0], ["Ge", "4i", 0, 0.4107, 0], ["Ge", "4j", 0, 0.0871, 0.5]], "relaxed_in": "r²SCAN", "starting_structure": "a calculated one from the Alexandria database"}, "values": {"filled_shells": {"Sc 3d": {"electrons_per_atom": 1.9, "centre_eV": -2.27, "lower_mark_eV": -7.3, "upper_mark_eV": -0.3}, "Co 3d": {"electrons_per_atom": 8.1, "centre_eV": -2.14, "lower_mark_eV": -4.0, "upper_mark_eV": -0.7}, "Ge 4s": {"electrons_per_atom": 1.4, "centre_eV": -8.95, "lower_mark_eV": -11.8, "upper_mark_eV": -3.7}, "Ge 4p": {"electrons_per_atom": 2.8, "centre_eV": -3.83, "lower_mark_eV": -8.7, "upper_mark_eV": -1.0}}, "states_at_the_fermi_level_per_eV_per_atom": 0.5, "mean_states_per_eV_per_atom_in_ranges_from_the_fermi_level": {"−1.5 to 0 eV": 0.59, "−0.3 to 0 eV": 0.57, "0 to 0.3 eV": 0.45, "0 to 1.5 eV": 0.42}, "shares_at_the_fermi_level_percent": {"Sc 3d": 32, "Ge 4p": 29, "Co 3d": 28, "Ge 4s": 6, "the rest": 4}, "states_at_the_fermi_level_per_eV_per_atom_of_its_element": {"Sc 3d": 0.63, "Co 3d": 0.84, "Ge 4s": 0.054, "Ge 4p": 0.25}}, "ground_state": {"method": "r²SCAN", "program": "our DFT code", "energy_above_hull_meV_per_atom": 71, "magnetic_order": "none"}, "notes_on_the_results": {"notes": ["Within 1.5 eV of the Fermi level the density of states, per eV and atom and averaged over about 0.1 eV, is highest (0.93) at the upper end of that range. Within 1.5 eV of the Fermi level it is lowest (0.30) at +1.00 eV."]}, "run_times": {"this_property": ["Our DFT code, r²SCAN single point with density of states (12 atoms, 9×9×9 k-mesh, 16×16×16 k-mesh for the density of states): 55 s on 16 vCPUs (AMD EPYC)."]}}